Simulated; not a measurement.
{"material": "amorphous Si₀.₉Sn₀.₁O₂ on GaN", "family": "amorphous insulators on GaN and silicon carbide", "design": {"channel": "GaN", "host": "Si", "guest": "Sn", "share": 0.1, "nitrogen": 0}, "what": "one cell of amorphous Si₀.₉Sn₀.₁O₂", "formula": "Sn4O78Si35", "method": "Quenched from the melt with the learned potential PET-MAD, which also gave the vibrations, and relaxed with its cell in r²SCAN (our DFT code). The gap with vibrations is from one snapshot, so its difference from the gap at rest is noisy. A gap is at Γ. It passes over one filled level for every 20 anions, and up to as many empty ones that are spread over fewer than ten atoms. The optical permittivity is from r²SCAN in VASP.", "check_against_measurements": {"summary": "Barriers for holes were compared with 18 photoemission values from three groups, mostly of simple oxides on GaN. A change of insulator within one group's values was 0.63 eV off, against 1.03 eV for predicting no change, but among the metal oxides alone it was hardly better than predicting no change. Barriers for electrons failed the same check (1.6 eV off, no better than no change), and oxynitrides, the interface's own dipole and the other properties are unchecked.", "properties": {"barrier for holes": {"bar": "missed, with an error in a change of 0.63 eV, where 0.5 was allowed and predicting no change gives 1.03", "least_change_taken_as_resolved": "0.65 eV"}}, "failed": {"barrier for electrons": "an error in a change of 1.63 eV, against a bar of 0.50 and 1.60 for predicting no change"}}, "known_limit": "Against 12 measured cases on GaN and SiC, ten of this method's conduction edges were within about 0.8 eV, as often high as low. MgO's was about 3 eV too low, and that of an oxide of Al and Ti 1.5 eV too high. So a change in the barrier for electrons between insulators was no better than predicting none.", "caveats": ["By our own rule, a cell is partly crystallised if its cations' strongest Bragg peak is over half a perfect crystal's. Glassy ones have 0.15 to 0.4 of it, and some lie between.", "The hybrid's gaps of these glasses can miss those of real films by about 2 eV either way. Silica's is 9.9 eV against a measured 8.9 (Afanas'ev and Stesmans, 2000), and MgO's barriers on GaN are 2.3 eV for holes and 0.1 for electrons, against a measured 1.2 and 2.8 (Supardan and colleagues, 2019)."], "quench_ps": 13.8, "partly_crystallised": false, "density_g_cm3": 2.636, "optical_permittivity_zz": 2.275, "gap_ev": {"r2scan": 4.78, "hse06": 7.633, "dielectric_dependent_pbe0": 10.388, "dielectric_dependent_pbe0_with_vibrations": 10.198}, "cations": {"Si": {"anions_around": 4.029, "median_bond_angstrom": 1.62}, "Sn": {"anions_around": 4.25, "median_bond_angstrom": 1.943}}, "largest_force_left_ev_angstrom": 0.028, "structure_from_learned_potential": {"lattice_angstrom": [[12.002, 0.0, 0.0], [0.0, 12.002, 0.0], [0.0, 0.0, 12.002]], "sites_fractional": [["O", 0.6155, 0.5352, 0.3377], ["O", 0.9152, 0.2779, 0.7628], ["O", 0.6038, 0.6466, 0.7624], ["O", 0.2528, 0.6026, 0.5192], ["Si", 0.9966, 0.7676, 0.867], ["Si", 0.6502, 0.9495, 0.9204], ["Si", 0.975, 0.5497, 0.9553], ["Si", 0.5965, 0.6233, 0.6298], ["O", 0.2814, 0.2315, 0.2002], ["O", 0.5462, 0.8828, 0.8622], ["O", 0.9782, 0.1976, 0.5698], ["Si", 0.3504, 0.1959, 0.0917], ["O", 0.3968, 0.2075, 0.5933], ["O", 0.8809, 0.462, 0.9933], ["Si", 0.8741, 0.9212, 0.007], ["Si", 0.0506, 0.8355, 0.1768], ["Si", 0.1483, 0.6648, 0.5716], ["O", 0.01, 0.4948, 0.2358], ["O", 0.7573, 0.9141, 0.645], ["Si", 0.0327, 0.0634, 0.2835], ["O", 0.5853, 0.0576, 0.6426], ["Si", 0.8408, 0.215, 0.303], ["O", 0.1451, 0.1146, 0.3364], ["Si", 0.3405, 0.4875, 0.8834], ["O", 0.4187, 0.9268, 0.4021], ["O", 0.3287, 0.4917, 0.0177], ["Si", 0.2133, 0.233, 0.315], ["O", 0.4697, 0.5037, 0.8494], ["O", 0.6663, 0.282, 0.9951], ["O", 0.6528, 0.5034, 0.5975], ["O", 0.1252, 0.2678, 0.832], ["O", 0.936, 0.8567, 0.1127], ["O", 0.4906, 0.6971, 0.9494], ["Si", 0.7572, 0.4471, 0.6635], ["O", 0.0921, 0.743, 0.4768], ["O", 0.1656, 0.8756, 0.1178], ["O", 0.2858, 0.6965, 0.0701], ["O", 0.5905, 0.0199, 0.0163], ["O", 0.8613, 0.0484, 0.0363], ["Si", 0.5322, 0.0418, 0.1341], ["Si", 0.0944, 0.5772, 0.1734], ["Si", 0.2539, 0.2453, 0.861], ["O", 0.4464, 0.5808, 0.1816], ["Sn", 0.4964, 0.9769, 0.5346], ["O", 0.0626, 0.7059, 0.2107], ["O", 0.3656, 0.4215, 0.5535], ["O", 0.593, 0.1554, 0.1763], ["O", 0.1323, 0.759, 0.8784], ["Si", 0.5028, 0.6039, 0.3034], ["O", 0.5114, 0.3082, 0.435], ["Si", 0.3258, 0.5772, 0.1206], ["Si", 0.5857, 0.2704, 0.1032], ["O", 0.8063, 0.3458, 0.5879], ["O", 0.6169, 0.3726, 0.1834], ["O", 0.0282, 0.0784, 0.1522], ["O", 0.3107, 0.365, 0.8403], ["O", 0.7254, 0.2387, 0.3695], ["O", 0.0125, 0.5241, 0.8265], ["Si", 0.87, 0.2387, 0.6408], ["Si", 0.4636, 0.8591, 0.2939], ["O", 0.0356, 0.9175, 0.3018], ["Sn", 0.735, 0.4171, 0.9401], ["O", 0.1947, 0.7365, 0.675], ["Si", 0.9697, 0.5888, 0.7151], ["O", 0.7046, 0.0276, 0.8251], ["O", 0.4084, 0.5575, 0.3869], ["O", 0.6298, 0.9047, 0.4686], ["O", 0.9634, 0.197, 0.9561], ["Si", 0.4392, 0.8155, 0.9091], ["O", 0.8364, 0.8167, 0.4623], ["O", 0.715, 0.3996, 0.7806], ["O", 0.9352, 0.6798, 0.9516], ["Si", 0.2927, 0.826, 0.1051], ["Si", 0.312, 0.1187, 0.6513], ["O", 0.2665, 0.5866, 0.826], ["O", 0.9101, 0.3287, 0.3263], ["Si", 0.0565, 0.0986, 0.6215], ["O", 0.919, 0.1058, 0.3455], ["O", 0.2991, 0.2564, 0.4138], ["O", 0.8498, 0.5441, 0.6777], ["O", 0.0076, 0.2852, 0.1341], ["O", 0.3493, 0.8359, 0.2256], ["Si", 0.3934, 0.3018, 0.4973], ["Si", 0.9354, 0.1627, 0.0861], ["Sn", 0.9894, 0.8639, 0.4628], ["Si", 0.7244, 0.8383, 0.5371], ["Si", 0.0068, 0.2052, 0.8323], ["Si", 0.3751, 0.5503, 0.5157], ["O", 0.9534, 0.8898, 0.8995], ["O", 0.3464, 0.7926, 0.8143], ["O", 0.749, 0.874, 0.9757], ["O", 0.522, 0.738, 0.3171], ["Si", 0.0136, 0.3596, 0.2446], ["O", 0.2678, 0.1996, 0.9866], ["O", 0.9621, 0.7231, 0.7423], ["Si", 0.2361, 0.7164, 0.8014], ["O", 0.8272, 0.1946, 0.1707], ["O", 0.0283, 0.9817, 0.5611], ["O", 0.0265, 0.0926, 0.7549], ["O", 0.3737, 0.8788, 0.01], ["O", 0.5448, 0.9379, 0.2187], ["Si", 0.5572, 0.6009, 0.8816], ["O", 0.307, 0.1492, 0.7821], ["O", 0.186, 0.1284, 0.6021], ["O", 0.0791, 0.5512, 0.0409], ["O", 0.401, 0.0728, 0.118], ["Sn", 0.6284, 0.3697, 0.3444], ["O", 0.3603, 0.9957, 0.6229], ["O", 0.4553, 0.2777, 0.0647], ["Si", 0.7086, 0.0334, 0.6908], ["O", 0.6694, 0.7201, 0.5717], ["O", 0.1265, 0.3337, 0.3143], ["O", 0.788, 0.1336, 0.6518], ["O", 0.0574, 0.574, 0.6143], ["O", 0.4671, 0.6192, 0.5889], ["O", 0.2231, 0.5475, 0.2045], ["O", 0.6535, 0.5555, 0.9622]]}, "structure_after_r2scan": {"lattice_angstrom": [[12.017, 0.197, 0.091], [0.197, 11.735, -0.07], [0.091, -0.07, 12.092]], "sites_fractional": [["O", 0.5956, 0.5342, 0.3508], ["O", 0.9274, 0.2626, 0.777], ["O", 0.6063, 0.6453, 0.7583], ["O", 0.2553, 0.5701, 0.5577], ["Si", 0.9852, 0.7728, 0.8666], ["Si", 0.6383, 0.958, 0.915], ["Si", 0.9705, 0.5508, 0.9527], ["Si", 0.602, 0.615, 0.6271], ["O", 0.2674, 0.25, 0.1952], ["O", 0.5362, 0.8893, 0.8602], ["O", 0.0036, 0.1888, 0.5833], ["Si", 0.3523, 0.2096, 0.0968], ["O", 0.4058, 0.1742, 0.557], ["O", 0.8782, 0.4615, 0.9888], ["Si", 0.8605, 0.9309, 0.0068], ["Si", 0.0422, 0.8458, 0.1726], ["Si", 0.1509, 0.6545, 0.5786], ["O", 0.9964, 0.5064, 0.2309], ["O", 0.7538, 0.9033, 0.6461], ["Si", 0.0303, 0.0668, 0.2901], ["O", 0.6103, 0.0813, 0.6198], ["Si", 0.8354, 0.2207, 0.3116], ["O", 0.1472, 0.1142, 0.3306], ["Si", 0.3414, 0.4939, 0.8821], ["O", 0.432, 0.9571, 0.3922], ["O", 0.3304, 0.496, 0.0156], ["Si", 0.2011, 0.2407, 0.3115], ["O", 0.4701, 0.5052, 0.8446], ["O", 0.6662, 0.2802, 0.9947], ["O", 0.6592, 0.4894, 0.5974], ["O", 0.1392, 0.2547, 0.8293], ["O", 0.927, 0.8672, 0.1103], ["O", 0.4825, 0.7017, 0.9426], ["Si", 0.7634, 0.4367, 0.6669], ["O", 0.1131, 0.7291, 0.4712], ["O", 0.1577, 0.8864, 0.1174], ["O", 0.2836, 0.7037, 0.0798], ["O", 0.5748, 0.0361, 0.007], ["O", 0.8488, 0.0625, 0.0332], ["Si", 0.5314, 0.0472, 0.1327], ["Si", 0.0861, 0.5807, 0.1676], ["Si", 0.2691, 0.2458, 0.8553], ["O", 0.4356, 0.5764, 0.1898], ["Sn", 0.5152, 0.9944, 0.5239], ["O", 0.0564, 0.7133, 0.2043], ["O", 0.3984, 0.4033, 0.5457], ["O", 0.5989, 0.1556, 0.1777], ["O", 0.1204, 0.7664, 0.8792], ["Si", 0.4855, 0.6077, 0.3107], ["O", 0.4927, 0.2826, 0.3859], ["Si", 0.3199, 0.5779, 0.1228], ["Si", 0.5915, 0.2739, 0.1075], ["O", 0.8267, 0.3347, 0.5971], ["O", 0.6335, 0.3762, 0.1844], ["O", 0.0186, 0.0764, 0.1601], ["O", 0.3109, 0.372, 0.8344], ["O", 0.7207, 0.2376, 0.383], ["O", 0.0123, 0.5253, 0.8251], ["Si", 0.8909, 0.2269, 0.6523], ["Si", 0.4606, 0.8713, 0.2889], ["O", 0.0304, 0.9184, 0.3039], ["Sn", 0.7341, 0.415, 0.9383], ["O", 0.1856, 0.7399, 0.6769], ["Si", 0.9636, 0.5898, 0.7166], ["O", 0.6938, 0.0309, 0.8178], ["O", 0.3874, 0.5716, 0.395], ["O", 0.6409, 0.8989, 0.4624], ["O", 0.9918, 0.1786, 0.9662], ["Si", 0.4291, 0.8245, 0.9075], ["O", 0.8477, 0.8032, 0.4669], ["O", 0.7184, 0.3874, 0.7815], ["O", 0.9265, 0.6839, 0.9511], ["Si", 0.2872, 0.8376, 0.1096], ["Si", 0.3313, 0.1, 0.6479], ["O", 0.2648, 0.5951, 0.8287], ["O", 0.888, 0.3463, 0.324], ["Si", 0.0746, 0.0786, 0.6291], ["O", 0.9225, 0.1189, 0.3584], ["O", 0.2779, 0.2689, 0.4146], ["O", 0.845, 0.5417, 0.686], ["O", 0.991, 0.2926, 0.1336], ["O", 0.3417, 0.8561, 0.2286], ["Si", 0.3933, 0.2853, 0.4757], ["Si", 0.9316, 0.1642, 0.0907], ["Sn", 0.9998, 0.8483, 0.4623], ["Si", 0.7299, 0.8284, 0.5355], ["Si", 0.0245, 0.1885, 0.8403], ["Si", 0.3813, 0.5388, 0.5236], ["O", 0.9376, 0.8982, 0.8976], ["O", 0.333, 0.8062, 0.8174], ["O", 0.7364, 0.8844, 0.9777], ["O", 0.5079, 0.7434, 0.3183], ["Si", 0.9943, 0.3695, 0.2438], ["O", 0.2893, 0.2042, 0.9803], ["O", 0.952, 0.727, 0.7436], ["Si", 0.2275, 0.7258, 0.8028], ["O", 0.8238, 0.1924, 0.1823], ["O", 0.0364, 0.9653, 0.5642], ["O", 0.0472, 0.0728, 0.7619], ["O", 0.3658, 0.8883, 0.0125], ["O", 0.5467, 0.9323, 0.204], ["Si", 0.5553, 0.6036, 0.876], ["O", 0.3334, 0.1573, 0.7695], ["O", 0.2051, 0.0958, 0.6056], ["O", 0.0739, 0.5513, 0.0367], ["O", 0.4, 0.0848, 0.1331], ["Sn", 0.6224, 0.3677, 0.344], ["O", 0.3958, 0.9774, 0.6362], ["O", 0.4585, 0.2911, 0.0816], ["Si", 0.7172, 0.0331, 0.686], ["O", 0.6741, 0.709, 0.5654], ["O", 0.1027, 0.3351, 0.3153], ["O", 0.8164, 0.1164, 0.6585], ["O", 0.0483, 0.5754, 0.6131], ["O", 0.4731, 0.6108, 0.5895], ["O", 0.2133, 0.5442, 0.1994], ["O", 0.6497, 0.5576, 0.9582]]}, "run_times": ["r²SCAN and HSE06 on the channel's crystal in our DFT code (4 atoms): 11 s on 16 vCPUs (Intel Xeon).", "melt, quench and vibrations of the glass with PET-MAD, 6 runs (117 atoms): 1,488 to 1,783 s each on 4 vCPUs (Intel Xeon).", "r²SCAN relaxation of the glass in our DFT code, 6 runs (117 atoms): 205 to 580 s each on 16 vCPUs (AMD EPYC, Intel Xeon).", "levels of the glass in our DFT code, once with HSE06 and twice with dielectric-dependent PBE0, 6 runs (117 atoms): 222 to 464 s each on 16 vCPUs (AMD EPYC).", "melt and quench of the insulator on the channel with PET-MAD, 10 runs (297 atoms): 711 to 2,022 s each on 16 vCPUs (AMD EPYC, Intel Xeon).", "r²SCAN relaxation of the stack in our DFT code, 10 runs (387 atoms): 517 to 1,446 s each on 16 vCPUs (AMD EPYC, Intel Xeon)."]}